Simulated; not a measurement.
{"formula": "K3AgCu2Br8", "space_group": "P-3m1", "property": "band gap", "method": {"name": "HSE06, without phonons or spin–orbit coupling", "program": "The DFT code, with its own PAW data", "known_error": "In our tests on 44 magnetic insulators of 3d metals, HSE06 missed the measured gap, mostly an edge of absorption, by 0.7 eV on average, and was usually too wide."}, "notes": ["The remaining notes are on the crystal's structure and ground state.", "r²SCAN binds monovalent Cu in halides too weakly against divalent Cu and the metal, by 0.3 to 0.5 eV for each Cu atom in our tests against measurement. So it makes the real CuCl, CuBr and CuI unstable, and halides with less Cu too stable.", "Without a U, r²SCAN+rVV10 can turn an insulating oxide or halide with moments into a metal.", "r²SCAN+rVV10 can give a metal moments that are too large, or that the real one lacks, and can choose the wrong order."], "structure": {"cell": {"a": 7.274, "c": 9.269}, "sites": [["K", "1a", 0, 0, 0], ["K", "2d", "1/3", "2/3", 0.3968], ["Ag", "1b", 0, 0, 0.5], ["Cu", "2d", "1/3", "2/3", 0.8136], ["Br", "2d", "1/3", "2/3", 0.0603], ["Br", "6i", 0.1667, 0.8333, 0.6861]], "relaxed_in": "r²SCAN+rVV10", "starting_structure": "a calculated one from the Alexandria database"}, "values": {"band_gap_eV": 0.56, "gap_type": null, "least_direct_gap_eV": null, "sizes_of_the_largest_moments_within_atomic_spheres_μB": {"Cu": 0.55}}, "ground_state": {"method": "r²SCAN+rVV10", "program": "dft", "energy_above_hull_meV_per_atom": 61, "band_gap_eV": 0.0, "magnetic_order": "antiferromagnetic"}, "notes_on_the_results": {"notes": ["The band edges were sought over the whole zone, but the least direct gap wasn't.", "HSE06's state is the lowest that the DFT code found in a search among other orbitals, spin states and valences, in the ground state's cell and magnetic order.", "It lies 19 meV per atom below the state that HSE06 reaches without a search, which has no gap.", "Its electrons have less symmetry than the structure, which wasn't relaxed in that state.", "A distortion would probably widen the gap.", "The search can miss a lower state, and doesn't try orders of the charges or orbitals that need a larger cell.", "The gap is from a k-mesh of 36 points, and changes by under 1% on one of 96.", "The structure was relaxed as a metal's, since r²SCAN+rVV10 leaves it no gap.", "The remaining notes are on the crystal's structure and ground state.", "The ground state's Fermi level lies about 0.2 eV below a gap of about 2.7 eV, with 2 holes between them for every 14 atoms."]}, "run_times": {"this_property": ["HSE06 single point (14 atoms, 36 k-points, spin-polarised): 38 s on 16 vCPUs (Intel Xeon).", "HSE06 search for a lower state of the electrons (14 atoms, 36 k-points, spin-polarised): 20 min on 16 vCPUs (Intel Xeon).", "HSE06 single point with a search for the band edges (14 atoms, 36 k-points, spin-polarised): 96 s on 16 vCPUs (Intel Xeon).", "HSE06 single point with a search for the band edges, on a denser k-mesh (14 atoms, 96 k-points, spin-polarised): 3.5 min on 16 vCPUs (Intel Xeon).", "Together these used 6.8 vCPU-hours."]}}